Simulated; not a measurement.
{"formula": "CuH2C10O4F12", "space_group": "P-1", "property": "band gap", "method": {"name": "HSE06, without phonons or spin–orbit coupling", "program": "dft", "known_error": "In our tests on nine magnetic oxides of copper, HSE06's gap was always wider than the measured one, by 1.4 eV on average."}, "notes": ["Excitations within a partly filled d shell can absorb light far below this gap.", "Coordinates of k are in the reciprocal axes of the conventional cell.", "The remaining notes are on the crystal's structure and ground state.", "r²SCAN binds monovalent Cu in oxides too weakly against divalent Cu and the metal, by about 0.1 eV for each Cu atom in our test against measurement. So it makes Cu₂O unstable against CuO and Cu, though the real one is stable.", "r²SCAN+rVV10 can choose the wrong magnetic order, or give one to a crystal that really has none."], "caution": "The crystal's structure or ground state is in some doubt; see the notes after the results.", "values": {"band_gap_eV": 3.78, "gap_type": "direct", "valence_top_at": "zone-boundary point k = (0.5, −0.5, 0)", "conduction_bottom_at": "zone-boundary point k = (0.5, −0.5, 0)", "least_direct_gap_eV": 3.78, "sizes_of_the_largest_moments_within_atomic_spheres_μB": {"Cu": 0.74}}, "structure": {"cell": {"a": 5.173, "b": 5.709, "c": 11.382, "alpha": 98.55, "beta": 101.91, "gamma": 93.95}, "sites": [["Cu", "1a", 0, 0, 0], ["H", "2i", 0.4773, 0.9375, 0.3506], ["C", "2i", 0.1381, 0.2626, 0.377], ["C", "2i", 0.1649, 0.112, 0.2572], ["C", "2i", 0.3611, 0.9572, 0.2633], ["C", "2i", 0.3755, 0.3453, 0.8269], ["C", "2i", 0.4127, 0.8306, 0.158], ["O", "2i", 0.0066, 0.1526, 0.164], ["O", "2i", 0.301, 0.8333, 0.0491], ["F", "2i", 0.1157, 0.7166, 0.6197], ["F", "2i", 0.2031, 0.2903, 0.7193], ["F", "2i", 0.2615, 0.4822, 0.388], ["F", "2i", 0.2362, 0.3508, 0.9144], ["F", "2i", 0.2487, 0.169, 0.4745], ["F", "2i", 0.4933, 0.5649, 0.8346]], "relaxed_in": "r²SCAN+rVV10", "starting_structure": "a measured one from the Crystallography Open Database"}, "ground_state": {"method": "r²SCAN+rVV10", "program": "dft", "energy_above_hull_meV_per_atom": 209, "band_gap_eV": 1.81, "magnetic_order": "ferromagnetic", "kind_of_order_is_decided_in_this_method": false}, "notes_on_the_results": {"notes": ["Both edges belong to the minority spin.", "The valence bands are as high at the zone-boundary point k = (0.5, 0, 0), to within 0.01 eV.", "The conduction bands are as low at the zone-boundary point k = (−0.5, 0.5, 0.5), to within 0.01 eV.", "The remaining notes are on the crystal's structure and ground state.", "Its volume ends 7% smaller than in the measured structure from which it began. The calculation leaves out thermal and zero-point expansion.", "The magnetic order is undecided, since the lowest states are too close to rank with confidence."]}, "run_times": {"this_property": ["HSE06 single point with band energies (29 atoms, 24 k-points, bands at 6 k-points, spin-polarised): 54 s on 16 vCPUs (Intel Xeon)."]}}